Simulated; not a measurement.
{"formula": "C18H38FeN14Ni", "space_group": "P-1", "property": "band gap", "method": {"name": "HSE06, without phonons or spin–orbit coupling", "program": "dft", "known_error": "In our tests on 44 magnetic insulators of 3d metals, HSE06 missed the measured gap, mostly an edge of absorption, by 0.7 eV on average, and was usually too wide."}, "notes": ["The least direct gap is taken within one spin.", "If this gap lies between the filled and the empty d levels of Fe, HSE06 may overstate it, since in pyrite it sets such levels over 1 eV farther apart than GW does (Zhang and Jiang, 2021, Front. Chem. 9, 747972).", "HSE06 can open a false gap in a magnetic chalcogenide, pnictide or intermetallic compound of V, Cr, Fe, Co or Ni that is really a metal, or make a real gap far too wide: in one of our tests three times the measured one.", "Excitations within a partly filled d shell can absorb light far below this gap.", "Coordinates of k are in the reciprocal axes of the conventional cell.", "The remaining notes are on the crystal's structure and ground state.", "r²SCAN+rVV10 can choose the wrong magnetic order, or give one to a crystal that really has none."], "caution": "The crystal's structure or ground state is in some doubt; see the notes after the results.", "structure": {"cell": {"a": 8.593, "b": 8.748, "c": 9.27, "alpha": 91.85, "beta": 100.11, "gamma": 119.96}, "sites": [["Ni", "1a", 0, 0, 0], ["Fe", "1g", 0, 0.5, 0.5], ["C", "2i", 0.1289, 0.4341, 0.6446], ["C", "2i", 0.1567, 0.7402, 0.5824], ["C", "2i", 0.1553, 0.5198, 0.3731], ["C", "2i", 0.159, 0.7733, 0.0361], ["C", "2i", 0.225, 0.1267, 0.3162], ["C", "2i", 0.2576, 0.906, 0.1778], ["C", "2i", 0.3827, 0.1691, 0.957], ["C", "2i", 0.3898, 0.2142, 0.1184], ["C", "2i", 0.4092, 0.2214, 0.4278], ["N", "2i", 0.0281, 0.2566, 0.011], ["N", "2i", 0.1932, 0.0874, 0.867], ["N", "2i", 0.2097, 0.3917, 0.7338], ["N", "2i", 0.2379, 0.0656, 0.1708], ["N", "2i", 0.2535, 0.8898, 0.6355], ["N", "2i", 0.2501, 0.5288, 0.2926], ["N", "2i", 0.3835, 0.2368, 0.5803], ["H", "2i", 0.0919, 0.3382, 0.1102], ["H", "2i", 0.1031, 0.3252, 0.9368], ["H", "2i", 0.1256, 0.0098, 0.3581], ["H", "2i", 0.158, 0.651, 0.0598], ["H", "2i", 0.1736, -0.0082, 0.7879], ["H", "2i", 0.1831, 0.1832, 0.8125], ["H", "2i", 0.1725, 0.2172, 0.3009], ["H", "2i", 0.1948, 0.8381, 0.2669], ["H", "2i", 0.2288, 0.8189, 0.9451], ["H", "2i", 0.3019, 0.289, 0.5932], ["H", "2i", 0.3285, 0.1097, 0.6137], ["H", "2i", 0.3749, 0.3304, 0.1333], ["H", "2i", 0.4032, 0.9456, 0.2074], ["H", "2i", 0.4311, 0.0763, 0.9459], ["H", "2i", 0.4782, 0.2912, 0.9177], ["H", "2i", 0.4821, 0.1489, 0.4277], ["H", "2i", 0.4994, 0.3552, 0.4041], ["H", "2i", 0.5142, 0.3226, 0.6486], ["H", "2i", 0.4753, 0.7509, 0.815]], "relaxed_in": "r²SCAN+rVV10", "starting_structure": "a measured one from the Crystallography Open Database"}, "values": {"band_gap_eV": 5.24, "gap_type": "between opposite spins", "valence_top_at": "Γ", "conduction_bottom_at": "zone-boundary point k = (0, 0.5, 0)", "least_direct_gap_eV": 5.35, "least_direct_gap_at": "Γ"}, "ground_state": {"method": "r²SCAN+rVV10", "program": "dft", "energy_above_hull_meV_per_atom": 139, "band_gap_eV": 2.99, "magnetic_order": "ferromagnetic", "kind_of_order_is_decided_in_this_method": false}, "notes_on_the_results": {"notes": ["The valence top is in the majority spin, and the conduction bottom in the other.", "The remaining notes are on the crystal's structure and ground state.", "The magnetic order is undecided, since the lowest states are too close to rank with confidence. The spins lie 8.6 Å or more apart and hardly couple, so they would be paramagnetic at all but the lowest temperatures.", "The gap depends on the order: in r²SCAN+rVV10 and on the same k-points, another state, with opposed spins and no net moment, has a gap that is 0.05 eV wider."]}, "run_times": {"this_property": ["HSE06 single point with band energies (72 atoms, 18 k-points, bands at 7 k-points, spin-polarised): 85 s on 32 vCPUs (Intel Xeon)."]}}